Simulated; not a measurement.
{"formula": "AgGaS2", "space_group": "I-42d", "property": "sound speeds, the Debye temperature, and rough estimates of the thermal conductivity", "method": {"name": "Christoffel's equation for sound, starting from the crystal as relaxed in SCAN", "program": "VASP 6.6.1", "run_in": "SCAN", "by_quantity": ["Debye temperature, longitudinal speed of sound, transverse speed of sound: SCAN, from the elastic constants"], "in_general": "The elastic constants, from strained cells in the ground state's own method, give the speeds and the Debye temperature. Cahill's model gives the conductivity of a glass, and Slack's formula a rough one for the crystal, with no scattering calculated and the anharmonicity guessed from Poisson's ratio. In our test on 51 measured crystals, with r²SCAN's elastic constants, Slack's was typically off by a factor of 2.6, either way. The ground state's own program gives the stresses. Our own scripts fit the elastic constants to them, and apply the published formulas."}, "values": {"longitudinal_sound_speed_of_a_polycrystal_in_km/s": 4.53, "shear_sound_speed_of_a_polycrystal_in_km/s": 2.07, "Debye_mean_of_the_sound_speeds_in_km/s": 2.3, "highest_sound_speed_in_any_direction_in_km/s": 4.86, "lowest_sound_speed_in_any_direction_in_km/s": 1.61, "acoustic_impedance_of_a_polycrystal_in_MRayl": 21.3, "Debye_temperature_from_the_elastic_constants_in_K": 247, "least_lattice_thermal_conductivity_at_300_K_by_Cahill's_model_in_W/(m_K)": 0.59, "lattice_thermal_conductivity_at_300_K_by_Slack's_formula_in_W/(m_K)": 1.2}, "structure": {"cell": {"a": 5.733, "c": 10.399}, "sites": [["Ag", "4a", 0, 0, 0], ["Ga", "4b", 0, 0, 0.5], ["S", "8d", 0.2881, 0.25, 0.125]], "relaxed_in": "SCAN", "starting_structure": "a measured one from the Crystallography Open Database"}, "notes_on_the_results": {"notes": ["Sound, from the elastic constants by VASP's SCAN: in a polycrystal 4.53 km/s lengthwise and 2.07 in shear, from a bulk modulus of 69.7 GPa, a shear modulus of 20.1 GPa and a density of 4.70 g/cm³. Its acoustic impedance is 21.3 MRayl.", "The three waves' speeds in km/s are 4.38, 2.70 and 2.27 along a; 4.13, 2.27 and 2.27 along c. Over all directions they range from 1.61 to 4.86.", "Debye temperature: 247 K, from a mean speed of 2.30 km/s, which is over the single crystal's directions and weights the slowest waves most.", "Cahill's model gives 0.59 W/(m K) at 300 K for the conductivity that its lattice would have as a glass, which is roughly the least that it could have.", "Slack's formula gives 1.2 W/(m K) at 300 K, for 8 atoms in the primitive cell and a Grüneisen parameter of 2.30, which is only guessed from Poisson's ratio, 0.37. No scattering of phonons was calculated."]}, "run_times": {"this_calculation": ["The learned potential PET-OMat, finite-difference Hessian to precondition DFT's relaxation, 5 runs (8 atoms): 7 to 12 s each on 4 vCPUs (Intel Xeon), summing to 55 s.", "VASP, SCAN relaxation in a fixed cell for the elastic constants, 5 runs (8 atoms, 5×5×5 k-mesh): from 5.0 min (2 steps) to 16 min (6 steps) on 16 vCPUs, summing to 55 min.", "Together these used 15 vCPU-hours."]}}